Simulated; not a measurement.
{"formula": "K5Np2F12", "space_group": "P-1", "property": "relaxed structure and formation energy", "method": {"name": "r²SCAN+U (U = 1 eV on Np)", "program": "dft", "known_error": "On 18 oxides and halides of Np and Pu in our tests, each left out of the fit of its elements' energies, it missed measured formation enthalpies by 0.04 eV per atom on average, but, partly against estimated enthalpies, it put some halides 0.05 to 0.27 too low."}, "notes": ["A learned potential took the relaxation's first steps, and DFT finished it. No distortion of lower symmetry was looked for, except any that an order of spins or orbitals brings, so the crystal may be unstable against one.", "The values with spin–orbit coupling rest on a further run, with no atom moved and the spins started along c. All the others leave it out.", "The hull is built from a list of measured and predicted phases of these elements, in the same method. Most of those were relaxed by a learned potential and then loosely by DFT, which in a few left the potential's cell as it was.", "The energies of the metals with a U, and of O₂, F₂ and Cl₂, each have a shift that is fitted to measured formation enthalpies.", "In our tests on halides, partly against estimated enthalpies, the method favoured trivalent Np too much, by up to 0.25 eV per atom, which bears on the energy above the hull.", "A label such as K1 counts that element's sites, in the structure's order.", "The formation energy is relative to bcc K, Np's fitted energy and F₂'s fitted energy.", "Our list of phases has no other structure of this formula, so none was compared.", "The moments on neptunium are the spins alone, without the orbital moment, which opposes the spin and is usually as large or larger. The real moments on neptunium, and their order, may be quite different, or they may vanish.", "Neptunium has no stable isotope, so this crystal is radioactive.", "The formation energy isn't corrected for spin–orbit coupling.", "r²SCAN+U can choose the wrong magnetic order, or give one to a crystal that really has none."], "caution": "Some of these results are doubtful; see the notes after them.", "values": {"formation_energy_eV_per_atom": -3.498, "energy_above_hull_meV_per_atom": 48, "band_gap_eV": 0.0, "states_at_fermi_level_per_eV_per_atom": 0.46, "unenhanced_sommerfeld_coefficient_mJ_per_K2_per_mol_of_atoms": 1.09, "density_g_per_cm3": 4.31, "volume_Å3_per_atom": 18.21, "magnetic_order": "ferromagnetic", "kind_of_order_is_decided_in_this_method": false, "net_moment_μB_per_formula_unit": 7.0, "band_gap_with_spin_orbit_eV": 0.0, "states_at_fermi_level_with_spin_orbit_per_eV_per_atom": 0.51, "dimensions_of_bonding": 3, "is_polar": false, "nearest_neighbours_Å": {"Np–F": 2.22, "K–F": 2.51}, "neighbours": {"K1": "6 F (2 at 2.55, 2 at 2.60 and 2 at 2.69 Å)", "K2": "6 F at 2.51 to 2.90 Å", "K3": "8 F at 2.56 to 2.94 Å", "Np": "8 F at 2.22 to 2.45 Å", "F1 and F4": "1 Np at 2.26 to 2.29 Å and 3 K at 2.55 to 2.76 Å", "F2": "1 Np at 2.22 Å and 2 K at 2.51 and 2.56 Å", "F3": "1 Np at 2.34 Å and 4 K at 2.67 to 2.94 Å", "F5": "2 Np at 2.43 and 2.45 Å (114° apart) and 3 K (1 at 2.87, 1 at 2.89 and 1 at 2.90 Å)", "F6": "2 Np at 2.40 and 2.43 Å (116° apart) and 2 K at 2.69 and 2.80 Å"}, "shortest_distances_of_other_pairs_Å": {"K–K": 3.34, "K–Np": 3.67}, "lowest_mixture_of_other_formulas": [{"formula": "K5NpF9", "space_group": "Cmc2_1", "share_of_atoms": 0.526, "formation_energy_eV_per_atom": -3.365, "structure_is_by_analogy": true}, {"formula": "KNpF4", "space_group": "P4/mmm", "share_of_atoms": 0.316, "formation_energy_eV_per_atom": -3.801, "structure_is_from": "Alexandria"}, {"formula": "K2NpF6", "space_group": "Immm", "share_of_atoms": 0.158, "formation_energy_eV_per_atom": -3.639, "structure_is_by_analogy": true}], "energy_above_that_mixture_meV_per_atom": 48}, "structure": {"cell": {"a": 6.634, "b": 7.371, "c": 8.204, "alpha": 63.97, "beta": 85.25, "gamma": 73.89}, "sites": [["K", "1a", 0, 0, 0], ["K", "2i", 0.0278, 0.7036, 0.5655], ["K", "2i", 0.4904, 0.5076, 0.2351], ["Np", "2i", 0.4871, 0.0034, 0.2498], ["F", "2i", 0.2464, 0.8211, 0.2812], ["F", "2i", 0.2504, 0.3023, 0.2075], ["F", "2i", 0.3014, 0.3336, 0.5729], ["F", "2i", 0.3183, 0.7719, 0.9073], ["F", "2i", 0.3278, 0.9341, 0.5442], ["F", "2i", 0.3361, 0.1535, 0.9433]], "relaxed_in": "r²SCAN+U (U = 1 eV on Np)", "before_relaxation": {"source": "a calculated one from the Alexandria database", "space_group": "C2/m", "cell": {"a": 13.836, "b": 8.222, "c": 6.545, "beta": 97.4}, "sites": [["K", "2a", 0, 0, 0], ["K", "4i", 0.2303, 0, 0.4612], ["K", "4i", 0.3641, 0, 0.9907], ["Np", "4h", 0, 0.2536, 0.5], ["F", "4i", 0.069, 0, 0.6455], ["F", "4i", 0.4764, 0, 0.6888], ["F", "8j", 0.0997, 0.2057, 0.2524], ["F", "8j", 0.1467, 0.3024, 0.6914]]}}, "notes_on_the_results": {"notes": ["The states at the Fermi level are averaged over about 0.1 eV. Its bands overlap so little that this average may be what gives it most of them, so they and the Sommerfeld coefficient are only rough.", "The crystal's relaxation moved far from the starting structure.", "The crystal's relaxation began in space group C2/m with 19 atoms in the primitive cell, and didn't keep that symmetry.", "Through its 8 F, Np shares edges with 2 Np. That count leaves out K.", "The magnetic order is undecided, since the lowest states are too close to rank with confidence.", "Occupations of the f shells' natural orbitals, out of 1 for each spin, with U = 1 eV on Np: Np, majority 1.00 × 2, 0.99, 0.53, 0.06, 0.04, 0.03 and minority 0.06, 0.04 × 2, 0.03 × 2, 0.02, 0.01. These 5f orbitals are found without spin–orbit coupling, which would mix them, so the real states are combinations of them.", "The electrons with a U may settle in several states, and this is the lowest that a search found in this cell. The orbitals with a U have less symmetry than the starting structure, and the atoms were free to follow. An order of f orbitals can distort a crystal far more here than it really does.", "Any gap is under 0.05 eV, as the valence and conduction bands touch or nearly do. They are at most 0.02 eV apart.", "The crystal comes out as a metal with its U, which suits insulators: a U favours moments, and an order of charges or orbitals that would open a gap can be missed."]}, "run_times": {"relaxation_and_ground_state": ["The learned potential PET-OMat, first guess at the structure, which DFT may not use (19 atoms): 9 s on 4 vCPUs (Intel Xeon).", "r²SCAN+U single point, 4 runs (19 atoms, spin-polarised): from 49 s (18 k-points, light settings) to 5.4 min (30 k-points) on 4 vCPUs (Intel Xeon), summing to 10 min.", "r²SCAN+U single point, 32 runs: from 30 s (19 atoms, 80 k-points, spin-polarised, light settings) to 15 min (38 atoms, 144 k-points, spin-polarised) on 16 vCPUs, summing to 1.7 h.", "r²SCAN+U search for the lowest filling of the orbitals, 3 runs (19 atoms, spin-polarised, light settings): from 76 s (8 k-points) to 8.1 min (9 k-points) on 4 vCPUs (Intel Xeon), summing to 12 min.", "r²SCAN+U relaxation, 3 runs (19 atoms, 120 k-points, spin-polarised): from 5.8 min (2 steps) to 35 min (18 steps) on 16 vCPUs (Intel Xeon), summing to 52 min.", "r²SCAN+U single point with band energies, 2 runs (19 atoms, 288 k-points, spin-polarised): 4.1 min (bands at 82 k-points) and 5.8 min (bands at 364 k-points) on 16 vCPUs (Intel Xeon).", "r²SCAN+U single point with density of states (19 atoms, 60 k-points, 480-point k-mesh for the density of states, spin-polarised): 85 s on 16 vCPUs (Intel Xeon).", "r²SCAN+U+SOC single point with density of states (19 atoms, 60 k-points, 480-point k-mesh for the density of states): 13 min on 16 vCPUs (Intel Xeon).", "Together these used 48 vCPU-hours."]}}